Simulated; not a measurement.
{"material": "BaPd2As2", "space_group": "I4/mmm (139)", "method": "Plane-wave PAW DFT in our DFT code, on a perfect, fully ordered crystal, which may really be disordered, or stable only at another pressure or temperature. The main method, r²SCAN, relaxed it at 0 K within its space group, and searched its primitive cell for a lower electronic or magnetic state. Its Fermi surface is in r²SCAN, PBEsol, LAK (the meta-GGA of Lebeda, Aschebrock and Kümmel), HSE06 and r²SCAN with spin–orbit coupling, all from that structure and any moments, with no further search. Spin–orbit coupling is left out unless it's named. The interpolated bands were cut into sheets at a row of energies, for a thermal mean at 295 K, and Chambers's formula was summed over the electrons' semiclassical orbits on them, without magnetic breakdown. Except in any section on phonons, the scattering isn't calculated. Every state is assumed to have either the same mean free path λ or the same relaxation time, whose size then cancels from the weak-field Hall coefficient. In r²SCAN, PBEsol, LAK, HSE06 and r²SCAN with spin–orbit coupling the sheets are the program's coarser ones, since the run with the usual ones failed. The Hall tensors for assumed scattering in r²SCAN, PBEsol, LAK, HSE06 and r²SCAN with spin–orbit coupling, at 295 K, and any bands' parts of them, come instead from further runs, in which our own code summed the weak-field limit of Chambers's formula over the sheets' triangles, with no orbits. Those sheets were cut at the usual accuracy.", "definitions": "The Hall tensor R is that of E = (R B) × J, and is negative for electrons. Its mean is a third of its trace. The Hall density is 1/|eR|, from that mean, and counts the carriers only for a single round pocket. ρλ is the resistivity times an equal path, and its mean is that of the mean conductivity. The Hall mobility is the size of the mean R over the mean resistivity, so in an anisotropic metal it mixes directions. It's left out where the anisotropy is extreme, or puts it above the mobility for every choice of axes. The ballistic conductance is per area of the named plane. x lies along a, y in the plane of a and b, and z at right angles to both.", "tests": "Our tests, as shares of a Hall tensor's largest component (or of 0.5e-10 m³/C, if that is more), for assumed scattering: in the main method, finer meshes and sheets moved about 4,000 metals' tensors at 0 K by a median 0.3%, about one in 100 by over 10%, and the worst by 56%. Our own sum over the triangles stands in for the orbits where the usual sheets failed, where ρλ differs over tenfold between directions, or where the tensors at 0 and 295 K lie very far apart. In PBEsol, VASP with BoltzTraP2 repeated 131 cells of up to 8 atoms within a median 2.5% for equal paths and 5% for equal times, though a tenth were over about 20% off, and the worst 73%. The finer settings moved the mean transverse magnetoresistance at 100 T nm by a median 0.3% of itself and up to 20%, where it's over 0.001%. HSE06's k-mesh is twice as coarse as the others', and neither it nor the phonons' meshes were tested.", "lab_check": "Our Hall coefficients missed their lab check, which was fixed beforehand for equal paths. In 15 nonmagnetic compounds at room temperature, two of them silicides and none an aluminide, the main method's differed from the measured ones by a median 59%, with one sign wrong, and 5 of 14 elements' signs were wrong too. For equal times the compounds' differed by 57%, with no sign wrong. With the phonons' own scattering they differed by 39%, with no sign wrong, in the 14 that gave a value. Most of the measurements are of films or were read off figures, and three doubtful ones were left out. Other studies of three of our worst misses, which we looked for only afterwards, differ from those used by up to tenfold and lie nearer to ours, so these figures may overstate our errors up to twofold.", "doubts": ["Some of these results are doubtful; see the notes after them."], "with_the_phonons'_scattering": "Its phonons weren't calculated, so its stability is unchecked too.", "Hall_coefficient_at_295_K_for_assumed_scattering_1e-10_m3_C": {"r²SCAN": {"equal_mean_free_paths": {"field along a": -0.74, "field along c": 1.6, "mean": 0.041}, "equal_relaxation_times": {"field along a": 0.238, "field along c": 1.9, "mean": 0.793}}, "PBEsol": {"equal_mean_free_paths": {"field along a": -0.265, "field along c": 1.69, "mean": 0.385}, "equal_relaxation_times": {"field along a": 2.47, "field along c": 3.17, "mean": 2.7}}, "LAK": {"equal_mean_free_paths": {"field along a": 0.296, "field along c": 1.21, "mean": 0.6}, "equal_relaxation_times": {"field along a": 0.911, "field along c": 1.39, "mean": 1.07}}, "HSE06": {"equal_mean_free_paths": {"field along a": 0.717, "field along c": 1.67, "mean": 1.03}, "equal_relaxation_times": {"field along a": 1.48, "field along c": 1.62, "mean": 1.53}}, "r²SCAN with spin–orbit coupling": {"equal_mean_free_paths": {"field along a": -0.098, "field along c": 3.66, "mean": 1.15}, "equal_relaxation_times": {"field along a": 1.0, "field along c": 4.06, "mean": 2.02}}}, "its_mean_for_equal_paths": {"sign": "It's within 0.05e-10 m³/C of zero in at least one method, so its sign is unsure.", "range_across_methods_1e-10_m3_C": 1.11, "as_percent_of_their_mean_size": 170.0}, "from_that_mean": {"PBEsol": {"sign": "as of holes", "Hall_density_1e22_per_cm3": 16.2, "Hall_density_per_atom": 3.44, "Hall_mobility_for_each_nm_of_path_cm2_V_s": 0.204}, "LAK": {"sign": "as of holes", "Hall_density_1e22_per_cm3": 10.4, "Hall_density_per_atom": 2.21, "Hall_mobility_for_each_nm_of_path_cm2_V_s": 0.319}, "HSE06": {"sign": "as of holes", "Hall_density_1e22_per_cm3": 6.03, "Hall_density_per_atom": 1.28, "Hall_mobility_for_each_nm_of_path_cm2_V_s": 0.566}, "r²SCAN with spin–orbit coupling": {"sign": "as of holes", "Hall_density_1e22_per_cm3": 5.41, "Hall_density_per_atom": 1.15, "Hall_mobility_for_each_nm_of_path_cm2_V_s": 0.569}}, "by_band_in_r²SCAN_for_equal_paths": {"about": "The bands near the Fermi level, upwards in energy, but for those with next to no part. Two that a screw axis sticks together on a face of the zone count as one.", "bands": [{"percent_of_the_conductivity": 15.3, "part_of_the_mean_Hall_coefficient_1e-10_m3_C": 2.24}, {"percent_of_the_conductivity": 55.1, "part_of_the_mean_Hall_coefficient_1e-10_m3_C": 2.02}, {"percent_of_the_conductivity": 29.7, "part_of_the_mean_Hall_coefficient_1e-10_m3_C": -4.21}, {"percent_of_the_conductivity": 0.0, "part_of_the_mean_Hall_coefficient_1e-10_m3_C": -0.009}]}, "magnetoresistance": {"about": "The rise of the resistivity in a field, in % and to no finer than 0.001, for equal paths. It depends only on the field times the path. A mean is over fields and currents along x, y and z. These values have no lab check.", "transverse_mean": {"r²SCAN": {"100 T nm": 5.2, "1000 T nm": 75.0}, "PBEsol": {"100 T nm": 5.2, "1000 T nm": 78.0}, "LAK": {"100 T nm": 5.2, "1000 T nm": 75.0}, "HSE06": {"100 T nm": 5.0, "1000 T nm": 72.0}, "r²SCAN with spin–orbit coupling": {"100 T nm": 4.5, "1000 T nm": 70.0}}, "longitudinal_mean": {"r²SCAN": {"100 T nm": 1.9, "1000 T nm": 24.0}, "PBEsol": {"100 T nm": 2.0, "1000 T nm": 26.0}, "LAK": {"100 T nm": 1.9, "1000 T nm": 24.0}, "HSE06": {"100 T nm": 1.8, "1000 T nm": 21.0}, "r²SCAN with spin–orbit coupling": {"100 T nm": 1.5, "1000 T nm": 22.0}}, "in_r²SCAN_at_100_T_nm": {"field along x": {"current along x": 1.4, "current along y": 2.8, "current along z": 8.2}, "field along y": {"current along x": 2.8, "current along y": 1.4, "current along z": 8.2}, "field along z": {"current along x": 4.7, "current along y": 4.7, "current along z": 3.0}}}, "Fermi_surface": {"r²SCAN": {"rho_lambda_1e-16_ohm_m2": {"along a": 14.6, "along c": 48.2, "mean": 19.0}, "mean_speed_1e5_m_s": 6.51, "ballistic_conductance_1e15_S_m2": {"(001)": 0.198, "(100)": 0.436, "(110)": 0.476, "(101)": 0.434, "(111)": 0.474}}, "PBEsol": {"rho_lambda_1e-16_ohm_m2": {"along a": 14.4, "along c": 50.0, "mean": 18.9}, "mean_speed_1e5_m_s": 6.0, "ballistic_conductance_1e15_S_m2": {"(001)": 0.195, "(100)": 0.44, "(110)": 0.481, "(101)": 0.436, "(111)": 0.477}}, "LAK": {"rho_lambda_1e-16_ohm_m2": {"along a": 14.5, "along c": 46.9, "mean": 18.8}, "mean_speed_1e5_m_s": 6.67, "ballistic_conductance_1e15_S_m2": {"(001)": 0.201, "(100)": 0.442, "(110)": 0.477, "(101)": 0.44, "(111)": 0.475}}, "HSE06": {"rho_lambda_1e-16_ohm_m2": {"along a": 14.4, "along c": 40.1, "mean": 18.3}, "mean_speed_1e5_m_s": 7.87, "ballistic_conductance_1e15_S_m2": {"(001)": 0.219, "(100)": 0.448, "(110)": 0.479, "(101)": 0.448, "(111)": 0.479}}, "r²SCAN with spin–orbit coupling": {"rho_lambda_1e-16_ohm_m2": {"along a": 15.5, "along c": 51.9, "mean": 20.3}, "mean_speed_1e5_m_s": 6.24, "ballistic_conductance_1e15_S_m2": {"(001)": 0.185, "(100)": 0.411, "(110)": 0.444, "(101)": 0.408, "(111)": 0.442}}}, "at_0_K": {"Hall_coefficient_1e-10_m3_C": {"r²SCAN": {"equal_mean_free_paths": {"field along a": 0.845, "field along c": 5.4, "mean": 2.36}, "equal_relaxation_times": {"field along a": -0.466, "field along c": 3.01, "mean": 0.692}}}, "largest_change_of_a_component_with_finer_meshes_and_sheets_in_r²SCAN": {"equal_mean_free_paths": {"1e-10_m3_C": 0.006, "percent_of_the_largest_component": 0.1}, "equal_relaxation_times": {"1e-10_m3_C": 0.009, "percent_of_the_largest_component": 0.3}}}, "copper_calculated_likewise": {"Hall_coefficient_at_295_K_1e-10_m3_C": {"with_the_phonons'_scattering": {"r²SCAN": -0.399, "PBEsol": -0.389, "RPBE": -0.477}, "equal_mean_free_paths": {"r²SCAN": -0.357, "PBEsol": -0.358, "LAK": -0.35, "HSE06": -0.375}, "equal_relaxation_times": {"r²SCAN": -0.452, "PBEsol": -0.453, "LAK": -0.444, "HSE06": -0.472}}, "transverse_magnetoresistance_at_100_T_nm_percent": {"r²SCAN": 0.027, "PBEsol": 0.027, "LAK": 0.027, "HSE06": 0.028}}, "structure_in_r²SCAN": {"conventional_cell": {"lengths_A": [4.5281, 4.5281, 20.6942], "angles_deg": [90.0, 90.0, 90.0]}, "primitive_vectors_A": [[-2.264, 2.264, 10.3471], [2.264, -2.264, 10.3471], [2.264, 2.264, -10.3471]], "fractional_sites": [["Ba", 0.1239, 0.1239, 0.0], ["Ba", 0.8761, 0.8761, 0.0], ["Pd", 0.5, 0.0, 0.5], ["Pd", 0.0, 0.5, 0.5], ["Pd", 0.3051, 0.3051, 0.0], ["Pd", 0.6949, 0.6949, 0.0], ["As", 0.75, 0.25, 0.5], ["As", 0.25, 0.75, 0.5], ["As", 0.4334, 0.4334, 0.0], ["As", 0.5666, 0.5666, 0.0]]}, "notes_on_the_results": {"doubts": ["In HSE06 the program warned of a possible lower state, with a gap or unpaired spins, though true metals can get that warning too. None was searched for.", "For a field along at least one axis, the Hall coefficient's sign depends on the scattering.", "In r²SCAN its bands' parts of the mean Hall coefficient for equal paths nearly cancel, so unequal scattering could change even its sign.", "In r²SCAN its ρλ differs 3.3-fold between directions, so a polycrystal's Hall coefficient can lie far from this mean.", "In PBEsol and LAK the Hall tensor's terms change sharply with energy, which our row of energies may not resolve, so at 295 K it may be 10% off or more."]}, "run_times": ["relaxation of the crystal in our DFT code, with no result as it ran out of memory: 969 s on 32 vCPUs (Intel Xeon).", "r²SCAN relaxation of the crystal, with a search for lower electronic states, in our DFT code (10 atoms): 83 s on one H100.", "r²SCAN Fermi sheets at 295 K, with their orbits in a magnetic field, in our DFT code, in which at least one calculation stopped for want of memory: 191 s on 16 vCPUs (Intel Xeon).", "r²SCAN Fermi sheets at 295 K, with their orbits in a magnetic field, in our DFT code (10 atoms): 195 s on 16 vCPUs (AMD EPYC 9755).", "r²SCAN Fermi sheets at 0 K, with their orbits in a magnetic field, in our DFT code, 2 runs (10 atoms): 95 to 421 s each on 16 vCPUs (Intel Xeon).", "PBEsol Fermi sheets at 295 K, with their orbits in a magnetic field, in our DFT code, in which at least one calculation stopped for want of memory: 263 s on 16 vCPUs (Intel Xeon).", "PBEsol Fermi sheets at 295 K, with their orbits in a magnetic field, in our DFT code (10 atoms): 99 s on 16 vCPUs (Intel Xeon).", "LAK Fermi sheets at 295 K, with their orbits in a magnetic field, in our DFT code, in which at least one calculation stopped for want of memory: 79 s on 16 vCPUs (AMD EPYC).", "LAK Fermi sheets at 295 K, with their orbits in a magnetic field, in our DFT code (10 atoms): 127 s on 16 vCPUs (Intel Xeon).", "HSE06 Fermi sheets at 295 K, with their orbits in a magnetic field, in our DFT code, in which at least one calculation stopped for want of memory: 350 s on 16 vCPUs (AMD EPYC 9755).", "HSE06 Fermi sheets at 295 K, with their orbits in a magnetic field, in our DFT code (10 atoms): 136 s on 16 vCPUs (Intel Xeon).", "r²SCAN with spin–orbit coupling Fermi sheets at 295 K, with their orbits in a magnetic field, in our DFT code, in which at least one calculation stopped for want of memory: 866 s on 16 vCPUs (Intel Xeon).", "r²SCAN with spin–orbit coupling Fermi sheets at 295 K, with their orbits in a magnetic field, in our DFT code (10 atoms): 304 s on 16 vCPUs (AMD EPYC 9755).", "r²SCAN Fermi sheets at 295 K, for the sum over their triangles, in our DFT code (10 atoms): 549 s on 16 vCPUs (AMD EPYC).", "PBEsol Fermi sheets at 295 K, for the sum over their triangles, in our DFT code (10 atoms): 1,051 s on 16 vCPUs (Intel Xeon).", "LAK Fermi sheets at 295 K, for the sum over their triangles, in our DFT code (10 atoms): 617 s on 16 vCPUs (AMD EPYC).", "HSE06 Fermi sheets at 295 K, for the sum over their triangles, in our DFT code (10 atoms): 4,769 s on 16 vCPUs (Intel Xeon).", "r²SCAN with spin–orbit coupling Fermi sheets at 295 K, for the sum over their triangles, in our DFT code, in which at least one calculation stopped for want of memory (10 atoms): 475 s on 16 vCPUs (Intel Xeon).", "r²SCAN with spin–orbit coupling Fermi sheets at 295 K, for the sum over their triangles, in our DFT code (10 atoms): 1,109 s on 32 vCPUs (AMD EPYC)."]}